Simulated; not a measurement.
{"formula": "SrCdGeS4", "space_group": "Ama2", "property": "orbital make-up of the electronic states", "method": {"name": "r²SCAN+rVV10, with Löwdin's projections of the states", "program": "our DFT code", "known_error": "In our tests on 61 crystals, our DFT code and VASP agreed within 0.05 eV on a centre and 1 point on a share nine times in ten, but another choice of orbitals often changes a share by 10 to 60% of itself, and typically moves a centre by 0.1 eV, or by 0.3 for an early metal's d and 0.7 for a metal's p."}, "notes": ["Our DFT code projects the states on free atoms' orbitals, made orthogonal by Löwdin's method, and our own script averages over energy, so counts and shares are approximate.", "A shell's centre is the mean energy of the middle 80% of its filled states, over all its element's atoms, and its marks are the means around their 10% and 90% points. Its count includes its share of the bonds, so a formally empty shell has one too.", "In our tests against measurement (in arXiv:1505.05245 and arXiv:2007.11150), r²SCAN put the d states of Zn and Cd 1.6 to 3.2 eV too high.", "Energies are from the valence-band top, and states are counted down to −17 eV. A shell may have gaps between its marks, so its centre is a mean and needn't be a level. Weight in a distant band can pull a mark far out, and the centre too.", "The shares of the highest filled and the lowest empty state are means over any states that are degenerate with them. Those within 0.3 eV can differ, since a flatter band nearby can outweigh that state.", "The rest of the states lies in shells that aren't named, such as most elements' outer s, or in no orbital, as between the atoms. Most metals' empty p shells aren't projected on, so their neighbours' counts and shares take in part of that weight.", "The empty d shell of Sr is projected on for the shares, and not for the counts.", "The d shell of Sr is wide enough to take in part of the neighbours' states, so its weight in the filled states can be too high.", "The remaining notes are on the crystal's structure and ground state.", "The gap in r²SCAN+rVV10 is typically 20 to 30% too narrow, by our tests."], "structure": {"cell": {"a": 10.325, "b": 10.21, "c": 6.448}, "sites": [["Sr", "4a", 0, 0, 0], ["Cd", "4b", 0.25, 0.1689, 0.4446], ["Ge", "4b", 0.25, 0.2831, 0.9886], ["S", "4b", 0.25, 0.0956, 0.8079], ["S", "4b", 0.25, 0.4381, 0.7539], ["S", "8c", 0.0788, 0.272, 0.1982]], "relaxed_in": "r²SCAN+rVV10", "starting_structure": "a calculated one, made by putting other elements into a structure from the Materials Project or the Crystallography Open Database and relaxing it with the learned potential PET-OMat"}, "values": {"filled_shells": {"Cd 4d": {"electrons_per_atom": 10.0, "centre_eV": -7.61, "lower_mark_eV": -7.9, "upper_mark_eV": -7.2}, "Ge 4s": {"electrons_per_atom": 1.2, "centre_eV": -9.83, "lower_mark_eV": -13.7, "upper_mark_eV": -6.4}, "Ge 4p": {"electrons_per_atom": 2.2, "centre_eV": null, "lower_mark_eV": null, "upper_mark_eV": -2.6}, "S 3p": {"electrons_per_atom": 4.9, "centre_eV": -1.94, "lower_mark_eV": -4.8, "upper_mark_eV": -0.5}}, "shares_within_0.3_eV_of_the_valence_band_top_percent": {"S 3p": 93, "Cd 4d": 3, "Sr 4d": 2, "the rest": 2}, "shares_within_0.3_eV_of_the_conduction_band_bottom_percent": {"S 3p": 36, "Ge 4s": 32, "Sr 4d": 18, "Ge 4p": 1, "the rest": 13}, "shares_of_the_highest_filled_state_percent": {"S 3p": 94, "Cd 4d": 3, "Sr 4d": 1, "the rest": 2}, "shares_of_the_lowest_empty_state_percent": {"Ge 4s": 34, "S 3p": 34, "Sr 4d": 20, "Ge 4p": 1, "the rest": 12}}, "ground_state": {"method": "r²SCAN+rVV10", "program": "our DFT code", "energy_above_hull_meV_per_atom": 0, "magnetic_order": "none"}, "notes_on_the_results": {"notes": ["Part of Ge 4p lies far down, among the s bands, which pull its lower mark down to −12.2 eV, and can pull its centre too, which comes out at −6.32 eV, so neither is given as a value."]}, "run_times": {"this_property": ["Our DFT code, r²SCAN+rVV10 single point with density of states, 2 runs (14 atoms, 75 k-points, 600-point k-mesh for the density of states): 37 to 39 s each on 16 vCPUs (AMD EPYC).", "Of these, the runs added for the analysis of the shells (methods run: r²SCAN+rVV10) used 10 vCPU-minutes.", "Of these, the runs added for the analysis of the band edges (methods run: r²SCAN+rVV10) used 9.9 vCPU-minutes.", "A calculation may also rest on runs that weren't added for it."]}}